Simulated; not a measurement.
{"material": "amorphous Si₀.₉Ta₀.₁O₁.₇₆N₀.₂ on InAs", "family": "amorphous insulators on silicon, germanium and other cubic channels", "design": {"channel": "InAs", "host": "Si", "guest": "Ta", "share": 0.1, "nitrogen": 0.1}, "what": "band alignment of amorphous Si₀.₉Ta₀.₁O₁.₇₆N₀.₂ and InAs(001), as the mean of 10 stacks", "method": "A stack is periodic, with two abrupt interfaces on InAs(001), and has no native oxide, interlayer, hydrogen or fixed charge. Both of the channel's faces end in In. The insulator has just enough extra anions to take the electrons of the faces' cut bonds. The insulator was melted and quenched between the faces by the learned potential PET-MAD, with every mass set to 25 u, under restraints that keep the channel whole, its back bonds free of anions, the anions apart and the film unpolarised. Then r²SCAN relaxed it for up to about eight steps at one k-point, with the channel's inner planes held, and lined up the two sides by the potentials at their atoms. The insulator's edges are medians over 6 cells of the glass alone, which PET-MAD quenched and r²SCAN relaxed. They are from PBE0 with 1/ε∞ of exact exchange, in one snapshot of PET-MAD's zero-point and 300 K vibrations. The channel's edges are HSE06's at r²SCAN's lattice, with the valence edge raised as spin–orbit coupling raises r²SCAN's. The code is our DFT code, but for the channel's lattice and spin–orbit shift and the glass's ε∞, which are VASP's. The optical permittivity is from r²SCAN in VASP.", "check_against_measurements": {"summary": "This method failed its check, against internal photoemission from one group on 12 channels and photoemission from seven groups on silicon. Between channels, a change in the insulator's conduction edge over the channel's valence edge was 0.68 eV off (root mean square), where 0.5 was allowed and predicting no change gives 0.70. A change of insulator was 0.69 eV off for electrons, against 0.64, and 0.87 for holes, against 0.92. Without silica, both were about twice as far off as predicting no change. Against internal photoemission, the conduction edges of insulators other than silica lay 0.5 eV too low on silicon, on average, and 0.5 eV too high on germanium. Barriers for holes were 0.7 eV too high on average, and Al₂O₃'s and HfO₂'s on silicon 0.9 to 2.3 eV too high. Nine of the alloy channels weren't compared, SiGe among them. The channel's gap, which the barrier for electrons subtracts, is unchecked, as are the density, the permittivity and the bonds.", "properties": {}}, "caveats": ["The potential feels no long-range field, and it sets where the ions near the interface end up, and so the interface's dipole. Melting eight pairs again in r²SCAN moved their mean barriers by up to 0.7 eV, and the standard errors leave that out.", "A stack has a gap if r²SCAN gives it over 0.3 eV at its one k-point. The others are averaged in, and the mean is unsound if they are the majority.", "By our own rule, a cell is partly crystallised if its cations' strongest Bragg peak is over half a perfect crystal's. Glassy ones have 0.15 to 0.4 of it, and some lie between.", "The hybrid's gaps of these glasses can miss those of real films by about 2 eV either way. Silica's is 9.9 eV against a measured 8.9 (Afanas'ev and Stesmans, 2000)."], "percent_of_stacks_with_a_gap": 30.0, "channel_gap_ev": 0.236, "values": {"electron_barrier_ev": null, "hole_barrier_ev": null, "insulator_gap_ev": 8.014, "density_g_cm3": 2.777, "optical_permittivity": 2.372}, "standard_errors_of_sampling": {"electron_barrier_ev": 0.18, "hole_barrier_ev": 0.196, "insulator_gap_ev": 0.109, "density_g_cm3": 0.037, "optical_permittivity": 0.021}, "standard_deviation_between_stacks_ev": 0.367, "with_the_glass_edges_from": {"r2scan": {"electron_barrier_ev": null, "hole_barrier_ev": null}, "hse06": {"electron_barrier_ev": null, "hole_barrier_ev": null}, "dielectric_dependent_pbe0_at_rest": {"electron_barrier_ev": null, "hole_barrier_ev": null}}, "partly_crystallised_but_counted_with_the_rest": {"stacks": "0 of 10", "cells_of_the_glass": "0 of 6"}, "definitions": "The barrier for holes is the channel's valence edge less the insulator's, and that for electrons is the insulator's conduction edge less the channel's. By our own rule, the glass's valence edge passes over one filled level for every 20 anions, which in oxides usually puts it 0.2 to 0.7 eV under the highest, and with nitrogen can put it further. Its conduction edge passes over up to as many empty levels that are spread over fewer than ten atoms.", "notes_on_the_results": {"why_null": "Most of this design's stacks have no gap, so charge can cross their interfaces and pin the line-up. The mean barriers are left null, as are those of each stack with no gap."}, "run_times": ["r²SCAN and HSE06 on the channel's crystal in our DFT code (8 atoms): 52 s on 16 vCPUs (AMD EPYC).", "melt, quench and vibrations of the glass with PET-MAD, 6 runs (115 atoms): 2,370 to 4,252 s each on 4 vCPUs (AMD EPYC).", "r²SCAN relaxation of the glass in our DFT code, 6 runs (115 atoms): 132 to 365 s each on 16 vCPUs (AMD EPYC, Intel Xeon).", "levels of the glass in our DFT code, once with HSE06 and twice with dielectric-dependent PBE0, 6 runs (115 atoms): 312 to 806 s each on 16 vCPUs (AMD EPYC, Intel Xeon).", "melt and quench of the insulator on the channel with PET-MAD, 10 runs (271 atoms): 1,083 to 1,576 s each on 16 vCPUs (AMD EPYC).", "r²SCAN relaxation of the stack in our DFT code, 10 runs (271 atoms): 432 to 842 s each on 16 vCPUs (AMD EPYC, Intel Xeon)."]}